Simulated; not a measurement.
{"material": "amorphous SiO₂/largely crystalline HfO₂ with an oxide layer of Ac, at 10.9×10¹⁴ cations/cm²", "family": "thinner and thicker dipole layers between amorphous silica and largely crystalline hafnia", "design": {"dopant": "Ac", "codopant": null, "share": 50, "cations": 12}, "added_cations_1e14_per_cm2": {"Ac": 10.88}, "method": "Learned potentials made this structure. NEP89 quenched the two films, and PET-MAD relaxed them, and then, with every mass set to 25 u, melted the middle of the stack at 5000 K, held it at 3200 K for 4.5 ps, cooled it to 1400 K in 9 ps and then to 100 K, and relaxed it. r²SCAN at 500 eV (PAW, Γ point, dipole correction) then relaxed it for up to 12 steps, towards 0.12 eV/Å. Atoms tagged 0 stayed where the potentials put them, and those tagged 2 moved as one body. The undoped stacks' and crystalline oxides' values were calculated beforehand in the DFT code, with the same PAW files. A threshold shift is the vacuum step of a blank, which is the same stack with a layer of HfO₂, less this stack's. The blank's layer has as many cations as this one. What HSE06 adds to the blank is taken from a blank with eight. No cell was tested for whether bonds still join the silica to the hafnia.", "check_against_measurements": "At this dose the method failed its check. With La, Al and Y, mean shifts from the blank were 0.37 V off, where predicting no shift gives 0.29, though the three came out in the measured order. From the stack with no layer, which wasn't the check's zero, they were 0.20 V off. The measured values were interpolated or scaled from other doses, and the other elements and quantities are unchecked at this one. No measured shift was compared for Ac.", "limits": "There is no silicon channel, gate metal or fixed charge, and the layer was put at the interface by hand. The potentials have no explicit long-range electrostatics. PET-MAD's energies favour large dipoles more than r²SCAN's do, so it probably exaggerates differences between layers. The slab's free faces can set its gap. The melt's height is fixed by an assumed volume for each oxide, which the added thickness mostly repeats.", "note": "This is one small glass. Its step scatters from glass to glass by 0.6 to 1.2 V, depending on the layer, so only the mean of many is a prediction. A state's shares are as the DFT code divides it among the atoms, and another division would give other shares.", "zero_of_the_shifts": "The blank only adds HfO₂ to HfO₂, which should shift nothing, yet its vacuum step lies 0.41 ± 0.05 V from that of the stack with no layer, for an unknown cause. So the zero of these shifts is unsure by about that much, and those from the blank were mostly more negative than the measured ones.", "threshold_shift_of_all_cells_V": {"mean": -0.761, "standard_error": 0.081, "cells": 127, "mean_from_the_stack_with_no_layer": -0.349}, "r2SCAN": {"vacuum_step_hafnia_less_silica_eV": -1.058, "slab_gap_eV": 3.873, "highest_filled_state_shares": {"O": 0.87, "Si": 0.0, "Hf": 0.01, "Ac": 0.12}, "lowest_empty_state_shares": {"O": 0.39, "Si": 0.0, "Hf": 0.61, "Ac": 0.0}, "threshold_shift_V": 0.029, "largest_force_left_eV_per_angstrom": 0.744, "dopants": {"Ac": {"effective_coordination_number": 5.65, "oxygen_bond_angstrom": 2.53, "share_of_its_oxygens_on_Si": 0.56, "share_of_its_oxygens_on_Hf": 0.33}}, "Si_O_Si_bridges": 38, "oxygens_on_one_Si": 20, "O_O_bonds": 0}, "structure_from_the_learned_potentials": {"cell_angstrom": [10.5, 10.5, 32.0], "elements": "O Si O Si O O Si Si O Si O Si O O O O Si O O O O Si Si O O O Si O O O O O Si O O O O Si O O O O Si O O Si Si Si O O O Si O O Si O O O O O O Si Si O O O O O Si Si Si Si O Hf O O Hf O O O Hf Hf O O O Hf O Hf O Hf O O Hf O O O O Hf O O O O O Hf Hf O O Hf Hf O O Hf Hf O Hf O O Hf O O O O O O O O Hf O Hf O Hf O O O O O O Hf O O O Hf Hf Hf O Ac O Ac Ac Ac O O Ac O O Ac O Ac O O O O O O O O Ac O O O Ac Ac Ac Ac", "tags": "001110000111110001010111100110010101011101101011111100110110000000000011112222222112121111212222121111112121222222222121111222211122121211112111111111111111111111111111111111", "positions_angstrom": [[10.264, 2.8, 5.602], [2.263, 7.018, 7.147], [8.096, 6.197, 14.405], [5.386, 10.14, 12.839], [5.594, 5.52, 12.617], [3.798, 2.827, 8.392], [10.419, 5.594, 7.642], [8.931, 3.667, 6.111], [3.517, 6.931, 6.144], [7.559, 6.745, 15.875], [4.898, 1.522, 10.3], [3.891, 2.749, 9.971], [8.214, 3.281, 12.572], [3.369, 9.952, 10.068], [2.628, 7.058, 8.727], [5.298, 7.05, 7.967], [6.586, 6.3, 8.56], [0.875, 10.321, 11.249], [7.691, 7.498, 8.625], [8.982, 6.64, 10.798], [1.378, 5.684, 6.963], [3.28, 3.879, 16.341], [1.772, 9.576, 10.094], [8.957, 2.579, 10.032], [4.568, 3.516, 15.382], [4.754, 1.205, 6.45], [3.985, 2.627, 6.787], [5.71, 9.771, 11.201], [9.266, 9.092, 12.764], [5.816, 10.239, 8.421], [1.142, 0.468, 6.232], [8.36, 5.807, 16.949], [9.658, 3.0, 8.672], [4.856, 0.882, 17.782], [2.437, 2.69, 6.239], [0.195, 3.288, 11.928], [10.167, 6.987, 8.419], [1.74, 3.83, 11.65], [4.641, 3.994, 10.72], [4.106, 0.582, 13.118], [7.506, 3.908, 5.325], [1.624, 8.046, 10.711], [4.95, 10.43, 9.917], [3.308, 9.922, 7.542], [9.227, 0.927, 11.89], [5.055, 7.336, 6.38], [9.774, 9.927, 11.478], [9.089, 7.566, 9.509], [6.274, 5.909, 10.119], [5.469, 8.673, 13.521], [9.281, 9.125, 10.107], [5.047, 5.511, 11.105], [1.452, 8.335, 6.638], [1.031, 9.946, 8.639], [2.393, 6.684, 10.293], [2.417, 2.721, 10.618], [5.306, 8.948, 6.156], [3.873, 6.618, 11.001], [2.479, 3.759, 13.062], [5.923, 6.235, 5.515], [10.247, 4.506, 8.824], [1.723, 9.815, 7.217], [6.281, 4.722, 6.086], [6.855, 5.044, 7.575], [4.933, 3.802, 6.158], [8.547, 2.899, 7.494], [9.44, 5.187, 6.421], [0.447, 2.175, 8.087], [0.943, 2.064, 6.518], [4.836, 10.209, 7.115], [2.063, 8.788, 16.323], [9.264, 2.533, 11.608], [3.62, 8.311, 16.719], [0.658, 9.608, 21.108], [0.618, 6.397, 26.612], [0.612, 8.839, 26.674], [9.367, 2.451, 26.251], [2.363, 6.446, 24.653], [4.113, 6.396, 26.61], [2.364, 1.199, 24.669], [2.363, 7.692, 26.242], [4.222, 3.873, 21.393], [0.716, 5.536, 19.28], [9.364, 9.171, 24.86], [7.854, 9.151, 19.319], [5.866, 2.451, 26.251], [4.114, 0.016, 22.998], [5.895, 1.309, 22.536], [5.937, 6.669, 15.973], [2.466, 6.497, 22.495], [5.861, 6.45, 24.652], [4.162, 2.554, 22.896], [0.616, 5.034, 25.135], [2.364, 3.917, 24.854], [7.615, 8.839, 26.675], [0.615, 3.596, 26.67], [7.578, 0.049, 23.038], [9.364, 7.695, 26.244], [9.512, 3.272, 21.129], [4.302, 7.681, 22.455], [9.681, 8.221, 21.388], [7.611, 5.236, 22.997], [5.719, 2.622, 20.855], [9.168, 6.484, 22.386], [4.114, 10.286, 25.151], [0.479, 9.953, 19.205], [9.367, 6.447, 24.656], [0.86, 3.899, 20.495], [7.616, 10.287, 25.154], [5.866, 3.922, 24.856], [7.616, 1.154, 26.628], [2.365, 2.449, 26.252], [0.614, 10.286, 25.152], [9.368, 3.917, 24.852], [7.618, 5.033, 25.133], [0.618, 1.152, 26.628], [4.112, 8.837, 26.672], [9.51, 1.774, 22.627], [4.116, 1.151, 26.627], [0.849, 2.711, 22.593], [4.117, 5.215, 23.026], [2.533, 0.145, 20.926], [0.566, 5.717, 22.708], [5.866, 9.175, 24.864], [7.618, 3.596, 26.666], [5.865, 1.203, 24.669], [5.864, 7.693, 26.242], [2.032, 8.101, 21.351], [7.8, 9.424, 21.312], [9.309, 0.41, 21.107], [4.114, 5.033, 25.135], [2.363, 9.172, 24.86], [7.634, 0.691, 16.997], [9.365, 1.198, 24.67], [7.347, 7.751, 22.314], [7.613, 6.399, 26.606], [0.676, 0.129, 22.937], [2.443, 1.47, 22.568], [2.733, 5.305, 20.887], [5.879, 10.232, 21.086], [4.114, 3.594, 26.668], [7.544, 3.895, 20.903], [4.027, 9.247, 21.242], [5.887, 6.413, 22.584], [0.629, 2.655, 18.994], [9.384, 3.969, 14.721], [10.168, 1.695, 14.76], [3.984, 6.947, 14.567], [2.602, 1.303, 18.448], [5.91, 9.293, 17.717], [1.811, 10.394, 16.531], [7.956, 8.326, 16.134], [9.246, 1.143, 18.73], [2.803, 5.416, 16.14], [3.79, 3.811, 17.923], [2.892, 6.448, 18.483], [7.383, 3.0, 15.159], [9.55, 7.136, 18.605], [2.198, 2.684, 16.151], [1.724, 5.29, 10.824], [2.659, 2.747, 20.732], [6.624, 0.564, 13.374], [2.046, 8.564, 14.714], [7.595, 2.55, 22.539], [8.645, 5.726, 20.628], [5.79, 5.224, 20.944], [6.181, 2.814, 17.316], [4.346, 8.396, 19.489], [1.149, 7.817, 17.289], [7.752, 3.115, 19.092], [1.968, 1.114, 14.335], [5.769, 2.944, 13.362], [8.473, 0.063, 14.815], [7.525, 7.33, 12.412]]}, "structure_after_r2SCAN": {"cell_angstrom": [10.5, 10.5, 32.0], "elements": "O Si O Si O O Si Si O Si O Si O O O O Si O O O O Si Si O O O Si O O O O O Si O O O O Si O O O O Si O O Si Si Si O O O Si O O Si O O O O O O Si Si O O O O O Si Si Si Si O Hf O O Hf O O O Hf Hf O O O Hf O Hf O Hf O O Hf O O O O Hf O O O O O Hf Hf O O Hf Hf O O Hf Hf O Hf O O Hf O O O O O O O O Hf O Hf O Hf O O O O O O Hf O O O Hf Hf Hf O Ac O Ac Ac Ac O O Ac O O Ac O Ac O O O O O O O O Ac O O O Ac Ac Ac Ac", "tags": "001110000111110001010111100110010101011101101011111100110110000000000011112222222112121111212222121111112121222222222121111222211122121211112111111111111111111111111111111111", "positions_angstrom": [[10.264, 2.8, 5.602], [2.263, 7.018, 7.147], [8.163, 5.645, 14.317], [5.42, 9.809, 12.746], [5.663, 5.355, 12.573], [3.798, 2.827, 8.392], [10.419, 5.594, 7.642], [8.931, 3.667, 6.111], [3.517, 6.931, 6.144], [7.64, 6.131, 15.807], [4.931, 1.435, 10.306], [3.972, 2.7, 9.974], [8.387, 3.214, 12.578], [3.37, 9.924, 10.03], [2.628, 7.058, 8.727], [5.298, 7.05, 7.967], [6.586, 6.3, 8.56], [0.926, 10.284, 11.251], [7.691, 7.498, 8.625], [9.015, 6.583, 10.754], [1.378, 5.684, 6.963], [3.504, 3.295, 16.162], [1.793, 9.538, 10.084], [9.053, 2.548, 10.054], [4.864, 3.238, 15.245], [4.754, 1.205, 6.45], [3.985, 2.627, 6.787], [5.71, 9.543, 11.089], [9.439, 8.958, 12.724], [5.816, 10.239, 8.421], [1.142, 0.468, 6.232], [8.407, 5.043, 16.786], [9.658, 3.0, 8.672], [5.002, 0.248, 17.538], [2.437, 2.69, 6.239], [0.381, 3.177, 11.972], [10.167, 6.987, 8.419], [1.825, 3.951, 11.62], [4.826, 3.918, 10.59], [4.133, 0.239, 13.019], [7.506, 3.908, 5.325], [1.669, 8.018, 10.726], [4.964, 10.344, 9.912], [3.308, 9.922, 7.542], [9.272, 0.85, 11.858], [5.055, 7.336, 6.38], [9.823, 9.857, 11.452], [9.085, 7.55, 9.507], [6.302, 5.934, 10.114], [5.526, 8.339, 13.415], [9.316, 9.104, 10.072], [5.098, 5.424, 11.079], [1.452, 8.335, 6.638], [1.031, 9.946, 8.639], [2.4, 6.645, 10.273], [2.557, 2.737, 10.736], [5.306, 8.948, 6.156], [3.865, 6.476, 10.986], [2.647, 4.422, 12.906], [5.923, 6.235, 5.515], [10.247, 4.506, 8.824], [1.723, 9.815, 7.217], [6.281, 4.722, 6.086], [6.855, 5.044, 7.575], [4.933, 3.802, 6.158], [8.547, 2.899, 7.494], [9.44, 5.187, 6.421], [0.447, 2.175, 8.087], [0.943, 2.064, 6.518], [4.836, 10.209, 7.115], [2.086, 8.182, 16.15], [9.423, 2.469, 11.625], [3.63, 7.767, 16.592], [0.972, 8.939, 20.899], [0.949, 5.779, 26.363], [0.944, 8.221, 26.424], [9.698, 1.833, 26.002], [2.695, 5.828, 24.404], [4.444, 5.778, 26.361], [2.696, 0.581, 24.42], [2.695, 7.074, 25.993], [4.529, 3.214, 21.124], [0.939, 4.926, 19.125], [9.695, 8.553, 24.611], [8.154, 8.51, 19.138], [6.198, 1.833, 26.002], [4.42, -0.623, 22.778], [6.204, 0.664, 22.262], [6.018, 6.236, 15.907], [2.798, 5.84, 22.239], [6.192, 5.832, 24.404], [4.493, 1.91, 22.644], [0.948, 4.416, 24.886], [2.696, 3.299, 24.605], [7.947, 8.221, 26.426], [0.946, 2.978, 26.421], [7.92, -0.572, 22.817], [9.696, 7.077, 25.995], [9.824, 2.781, 21.067], [4.634, 7.024, 22.224], [9.99, 7.577, 21.234], [7.918, 4.592, 22.782], [6.016, 1.951, 20.575], [9.478, 5.805, 22.105], [4.446, 9.668, 24.902], [0.77, 9.166, 19.014], [9.699, 5.829, 24.407], [1.142, 3.297, 20.276], [7.947, 9.669, 24.905], [6.198, 3.304, 24.607], [7.947, 0.536, 26.379], [2.696, 1.831, 26.002], [0.946, 9.668, 24.903], [9.7, 3.299, 24.603], [7.949, 4.415, 24.884], [0.949, 0.534, 26.379], [4.444, 8.219, 26.423], [9.814, 1.151, 22.38], [4.447, 0.533, 26.378], [1.17, 2.047, 22.403], [4.452, 4.551, 22.786], [2.837, -0.501, 20.682], [0.897, 5.069, 22.504], [6.197, 8.557, 24.615], [7.95, 2.978, 26.417], [6.197, 0.585, 24.42], [6.195, 7.075, 25.993], [2.353, 7.463, 21.18], [8.133, 8.776, 21.1], [9.647, -0.211, 20.874], [4.446, 4.415, 24.886], [2.695, 8.554, 24.612], [7.73, 0.072, 16.937], [9.697, 0.58, 24.421], [7.658, 7.096, 22.079], [7.944, 5.781, 26.357], [1.006, -0.515, 22.73], [2.757, 0.829, 22.3], [3.051, 4.664, 20.653], [6.193, 9.574, 20.891], [4.445, 2.976, 26.418], [7.865, 3.242, 20.648], [4.332, 8.588, 21.009], [6.211, 5.762, 22.316], [0.839, 2.033, 18.836], [9.573, 3.598, 14.851], [10.339, 1.315, 14.744], [3.942, 6.281, 14.336], [2.81, 0.68, 18.19], [6.085, 8.632, 17.463], [1.716, 9.754, 16.416], [8.21, 7.63, 16.177], [9.561, 0.369, 18.424], [2.832, 4.77, 15.998], [3.97, 3.222, 17.765], [3.072, 5.852, 18.253], [7.607, 2.292, 15.066], [9.702, 6.561, 18.336], [2.601, 1.984, 15.867], [1.626, 5.263, 10.6], [2.947, 2.103, 20.524], [6.673, 0.249, 13.19], [2.119, 8.063, 14.519], [7.88, 1.896, 22.286], [8.871, 5.113, 20.379], [6.11, 4.561, 20.692], [6.378, 2.203, 17.235], [4.651, 7.698, 19.312], [1.173, 7.111, 16.975], [8.144, 2.406, 18.912], [1.976, 0.278, 14.18], [6.009, 2.65, 13.242], [8.504, -0.123, 14.683], [7.653, 7.084, 12.53]]}, "run_times": ["melt and quench of 2 cells with the learned potential PET-MAD, 64 runs (174 atoms): 2,699 to 5,147 s each on 4 vCPUs (AMD EPYC, Intel Xeon).", "r²SCAN relaxation, 128 runs (174 atoms): 419 to 4,135 s each on 16 vCPUs (AMD EPYC, Intel Xeon).", "a step, with no result as it stopped with an error, 8 runs: 7 to 9 s each on 16 vCPUs (AMD EPYC, Intel Xeon)."]}